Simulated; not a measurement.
{"formula": "CaTiIrO6", "space_group": "P-31c", "property": "band gap and magnetic moments under pressure", "method": {"name": "r²SCAN, from cells of slightly less and more volume with the shape and atoms relaxed, at 0 K", "program": "dft", "known_error": "In our tests of r²SCAN on nine mostly stiff crystals without moments, the gap's dE/d ln V was on average 1.0 eV from the measured one and its dE/dP 7 meV per GPa, though a soft crystal's error per GPa can be many times that, and those tests say nothing of a magnet's slopes."}, "notes": ["The slopes leave out spin–orbit coupling, which can change them.", "The remaining notes are on the crystal's structure and ground state.", "With spin–orbit coupling a gap in r²SCAN is usually too narrow, so it needn't be nearer the real one than the gap without.", "The magnetic orders were compared without spin–orbit coupling, which is strong on Ir, and can change which is lowest.", "r²SCAN can choose the wrong magnetic order, or give one to a crystal that really has none."], "caution": "Some of these results are doubtful; see the notes after them.", "structure": {"cell": {"a": 5.121, "c": 10.014}, "sites": [["Ca", "2b", 0, 0, 0], ["Ti", "2c", "1/3", "2/3", 0.25], ["Ir", "2d", "2/3", "1/3", 0.25], ["O", "12i", 0.0049, 0.3695, 0.6443]], "relaxed_in": "r²SCAN", "starting_structure": "a calculated one from the Alexandria database"}, "values": {"gap_slope_with_pressure_meV_per_GPa": -6.1, "gap_slope_with_log_volume_eV": 0.63, "least_direct_gap_slope_with_log_volume_eV": 0.39, "log_moment_slope_with_log_volume": 0.08, "hydrostatic_bulk_modulus_GPa": 103}, "ground_state": {"method": "r²SCAN", "program": "dft", "energy_above_hull_meV_per_atom": 39, "band_gap_eV": 0.85, "band_gap_with_spin_orbit_eV": 0.73, "magnetic_order": "antiferromagnetic", "kind_of_order_is_decided_in_this_method": false}, "notes_on_the_results": {"notes": ["With 2% less and more volume (steps of 0.02 in ln V), and the shape and atoms relaxed, in the same magnetic order, the pressure changes by +2.15 and −1.95 GPa, which is a bulk modulus of 103 GPa. Each 1% of volume changes a by 0.15% and c by 0.70%.", "The r²SCAN gap changes by −13 meV when squeezed and by +12 meV when stretched, so dE/d ln V is 0.63 eV and dE/dP is −6.1 meV per GPa.", "The least direct gap changes by −8 meV when squeezed and by +7 meV when stretched, so its dE/d ln V is 0.39 eV and its dE/dP is −3.8 meV per GPa.", "The integral of the spin density's size, which is 0.32 μB per atom, changes by −0.18% when squeezed and by +0.16% when stretched, so d ln m/d ln V is 0.08.", "Its elastic constants didn't settle whether the structure is mechanically stable, and these results are for it with its symmetry kept.", "A slope of under 1 eV in the volume is within the method's error, so even its sign is unsure.", "The remaining notes are on the crystal's structure and ground state.", "The magnetic order is undecided, since the states that were compared may fill their orbitals differently.", "The ground state's band edges weren't searched for again with spin–orbit coupling, so its gap with that may be too wide.", "Without a U, the gap in r²SCAN of a compound with moments on an open d shell can be several times too narrow."]}, "run_times": {"this_property": ["r²SCAN relaxation in a fixed cell, 7 runs (36 atoms, 90 k-points, spin-polarised): from 33 s (2 steps) to 96 s (6 steps) on 16 vCPUs, summing to 6.0 min.", "r²SCAN single point with band energies, 3 runs (36 atoms, 90 k-points, bands at 58 k-points, spin-polarised): 46 to 53 s each on 16 vCPUs (AMD EPYC), summing to 2.5 min.", "Together these used 2.3 vCPU-hours."]}}